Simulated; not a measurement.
{"formula": "TaNi6Ga", "space_group": "P-6m2", "property": "plasma frequency and Fermi velocity", "method": {"name": "r²SCAN", "program": "The DFT code and BoltzTraP2 26.3.1", "known_error": "In our tests on 28 metals, its plasma frequencies missed the measured ones by 13% in the median and were mostly too high, most of all in the magnets Fe and FeSn, at 1.7 and 2.6 times the measured."}, "notes": ["BoltzTraP2 interpolated the bands from 189 irreducible k-points. The sums over the Fermi surface are at 300 K, without spin–orbit coupling. The plasma frequency is Drude's, unscreened. All electrons are taken to have one mean free path λ, which isn't calculated. Correlations that make electrons heavier are left out."], "caution": "The crystal's structure or ground state is in some doubt; see the notes after the results.", "values": {"plasma_frequency_eV": 2.51, "rms_fermi_velocity_1e5_m_per_s": 2.55, "resistivity_times_mean_free_path_1e-16_ohm_m2": 21.0, "lowest_plasma_frequency_eV": 1.95, "highest_plasma_frequency_eV": 3.37, "resistivity_times_mean_free_path_along_best_axis_1e-16_ohm_m2": 11.3, "resistivity_times_mean_free_path_along_worst_axis_1e-16_ohm_m2": 37.0}, "structure": {"cell": {"a": 5.08, "c": 4.128}, "sites": [["Ta", "1a", 0, 0, 0], ["Ni", "3j", 0.5023, 0.4977, 0], ["Ni", "3k", 0.8279, 0.1721, 0.5], ["Ga", "1d", "1/3", "2/3", 0.5]], "relaxed_in": "r²SCAN", "starting_structure": "a calculated one from the Alexandria database"}, "ground_state": {"method": "r²SCAN", "program": "dft", "energy_above_hull_meV_per_atom": 79, "magnetic_order": "none"}, "notes_on_the_results": {"notes": ["The plasma frequency is 1.95 eV in the ab plane and 3.37 along c, with a root mean square of 2.51. On their own k-mesh, these sums have 0.43 states per eV and atom at the Fermi level.", "The resistivity times λ is 37.0 × 10⁻¹⁶ Ω m² in the ab plane and 11.3 along c, with a harmonic mean of 21.0.", "The remaining notes are on the crystal's structure and ground state.", "The crystal lies 79 meV per atom above another structure of this formula, one from the Materials Project in space group P4/mmm."]}, "run_times": {"this_property": ["r²SCAN single point with band energies, 2 runs (8 atoms, 640 k-points): 30 s (bands at 72 k-points) and 38 s (bands at 189 k-points) on 4 vCPUs (Intel Xeon).", "r²SCAN single point with band energies (8 atoms, 640 k-points, bands at 320 k-points): 27 s on 16 vCPUs (Intel Xeon).", "BoltzTraP2, band interpolation and Boltzmann transport, 2 runs (8 atoms, 8 bands): 3 s (72 irreducible k-points) and 3 s (189 irreducible k-points) on 4 vCPUs (AMD EPYC).", "Together these used 12 vCPU-minutes."]}}